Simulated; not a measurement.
{"series": "Single impacts of O at 25 eV on bare Ru(0001), along the normal", "what_changes": "the aim", "about": "These values are gathered from the members' own records, and the series may have further members that aren't given here. A pair of members is compared in the methods that have both. The methods disagree on it if two put it in opposite orders, each by more than any stated margin, and it's otherwise too close to tell if one is within that margin. Signs are counted likewise. A percentage is null where the mean size is within the margin. Agreement between methods doesn't show that they're right.", "quantities": [{"quantity": "the projectile's greatest depth beneath the host's highest atom, in Å", "methods_and_checks": ["Each value is from one trajectory of a neutral atom into a slab at rest, by Born–Oppenheimer dynamics in VASP in the functional that is named. It hasn't been checked against measurements."], "members": [{"member": "a point 0.1 Å from the highest Ru atom", "note": "Its own record lists a doubt.", "r²SCAN": -1.08}, {"member": "point 1 of an evenly scattered sequence", "note": "The run in r²SCAN was stopped early, at 79 fs. Its own record lists a doubt.", "r²SCAN": -0.65}]}, {"quantity": "the greatest kinetic energy of any of the slab's atoms, in eV", "methods_and_checks": ["Each value is from one trajectory of a neutral atom into a slab at rest, by Born–Oppenheimer dynamics in VASP in the functional that is named. It hasn't been checked against measurements."], "members": [{"member": "a point 0.1 Å from the highest Ru atom", "note": "Its own record lists a doubt.", "r²SCAN": 11.37}, {"member": "point 1 of an evenly scattered sequence", "note": "The run in r²SCAN was stopped early, at 79 fs. Its own record lists a doubt.", "r²SCAN": 6.26}]}, {"quantity": "the potential energy at the step with the greatest force on the projectile, in eV", "methods_and_checks": ["Single points in VASP on structures from one r²SCAN trajectory for each member, counted from the slab at rest and the projectile far away. All the methods share those structures, and what an impact leaves is partly chance, so their agreement doesn't make a jump between members a trend. No such energy has been checked against a measurement."], "members": [{"member": "a point 0.1 Å from the highest Ru atom", "note": "Its own record lists a doubt.", "r²SCAN": 21.88, "r²SCAN+rVV10": 21.77, "PBEsol": 21.2, "RPBE": 22.73}, {"member": "point 1 of an evenly scattered sequence", "note": "The run in r²SCAN was stopped early, at 79 fs. Its own record lists a doubt.", "r²SCAN": 12.62, "r²SCAN+rVV10": 12.49, "PBEsol": 11.83, "RPBE": 13.42}], "agreement": {"margin": 0.2, "all methods": {"on_each_member's_sign": {"agree": 2, "disagree": 0}, "on_each_pair's_order": {"agree": 1, "disagree": 0}}, "r²SCAN+rVV10 against r²SCAN": {"on_each_member's_sign": {"agree": 2, "disagree": 0}, "on_each_pair's_order": {"agree": 1, "disagree": 0}, "mean_difference": -0.12, "mean_absolute_difference_as_percent_of_the_mean_size": 0.7, "mean_absolute_difference_in_changes_between_members_as_percent_of_their_mean_size": 0.2}, "PBEsol against r²SCAN": {"on_each_member's_sign": {"agree": 2, "disagree": 0}, "on_each_pair's_order": {"agree": 1, "disagree": 0}, "mean_difference": -0.735, "mean_absolute_difference_as_percent_of_the_mean_size": 4.3, "mean_absolute_difference_in_changes_between_members_as_percent_of_their_mean_size": 1.2}, "RPBE against r²SCAN": {"on_each_member's_sign": {"agree": 2, "disagree": 0}, "on_each_pair's_order": {"agree": 1, "disagree": 0}, "mean_difference": 0.825, "mean_absolute_difference_as_percent_of_the_mean_size": 4.8, "mean_absolute_difference_in_changes_between_members_as_percent_of_their_mean_size": 0.5}}}]}